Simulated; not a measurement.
{"formula": "MgCd3(SeO3)4", "space_group": "P-1", "property": "orbital make-up of the electronic states", "method": {"name": "r²SCAN, with Löwdin's projections of the states", "program": "our DFT code", "known_error": "In our tests on 61 crystals, our DFT code and VASP agreed within 0.05 eV on a centre and 1 point on a share nine times in ten, but another choice of orbitals often changes a share by 10 to 60% of itself, and typically moves a centre by 0.1 eV, or by 0.3 for an early metal's d and 0.7 for a metal's p."}, "notes": ["Our DFT code projects the states on free atoms' orbitals, made orthogonal by Löwdin's method, and our own script averages over energy, so counts and shares are approximate.", "A shell's centre is the mean energy of the middle 80% of its filled states, over all its element's atoms, and its marks are the means around their 10% and 90% points. Its count includes its share of the bonds, so a formally empty shell has one too.", "What a shell has below the lowest energy that is counted, as in the 2s bands of N, O and F, is left out, so its count can be short.", "In our tests against measurement (in arXiv:1505.05245 and arXiv:2007.11150), r²SCAN put the d states of Zn and Cd 1.6 to 3.2 eV too high.", "Energies are from the valence-band top, and states are counted down to −12 eV, or −17 for Cd 4d. A shell may have gaps between its marks, so its centre is a mean and needn't be a level. Weight in a distant band can pull a mark far out, and the centre too.", "The shares of the highest filled and the lowest empty state are means over any states that are degenerate with them. Those within 0.3 eV can differ, since a flatter band nearby can outweigh that state.", "These states are calculated without spin–orbit coupling, which would split Se 4p.", "The remaining notes are on the crystal's structure and ground state.", "The gap in r²SCAN is typically 20 to 30% too narrow, by our tests."], "caution": "Some of these results are doubtful; see the notes after them.", "structure": {"cell": {"a": 8.289, "b": 8.422, "c": 9.516, "alpha": 86.2, "beta": 64.74, "gamma": 78.7}, "sites": [["Mg", "1a", 0, 0, 0], ["Mg", "1g", 0, 0.5, 0.5], ["Cd", "2i", 0.1689, 0.0321, 0.315], ["Cd", "2i", 0.2582, 0.5933, 0.1431], ["Cd", "2i", 0.3641, 0.2128, 0.9058], ["Se", "2i", 0.0172, 0.668, 0.809], ["Se", "2i", 0.2039, 0.1769, 0.6259], ["Se", "2i", 0.3701, 0.6508, 0.4101], ["Se", "2i", 0.4312, 0.7852, 0.8367], ["O", "2i", 0.0345, 0.3412, 0.6648], ["O", "2i", 0.0421, 0.3139, 0.3438], ["O", "2i", 0.0882, 0.1361, 0.1194], ["O", "2i", 0.1205, 0.0344, 0.5684], ["O", "2i", 0.1412, 0.426, 0.0528], ["O", "2i", 0.1794, 0.1135, 0.8053], ["O", "2i", 0.2159, 0.8199, 0.9809], ["O", "2i", 0.2767, 0.4998, 0.3819], ["O", "2i", 0.3277, 0.7812, 0.2732], ["O", "2i", 0.4066, 0.404, 0.6991], ["O", "2i", 0.4777, 0.052, 0.1562], ["O", "2i", 0.4788, 0.3471, 0.0594]], "relaxed_in": "r²SCAN", "starting_structure": "a measured one from the Crystallography Open Database"}, "values": {"filled_shells": {"Cd 4d": {"electrons_per_atom": 9.9, "centre_eV": -6.26, "lower_mark_eV": -6.9, "upper_mark_eV": -4.4}, "Se 4p": {"electrons_per_atom": 2.1, "centre_eV": -4.56, "lower_mark_eV": -6.9, "upper_mark_eV": -1.2}, "O 2p": {"electrons_per_atom": 5.0, "centre_eV": -2.54, "lower_mark_eV": -6.2, "upper_mark_eV": -0.5}}, "shares_within_0.3_eV_of_the_valence_band_top_percent": {"O 2p": 78, "Se 4p": 9, "Cd 4d": 3, "the rest": 10}, "shares_within_0.3_eV_of_the_conduction_band_bottom_percent": {"Se 4p": 29, "O 2p": 20, "the rest": 51}, "shares_of_the_highest_filled_state_percent": {"O 2p": 77, "Se 4p": 8, "Cd 4d": 4, "the rest": 10}, "shares_of_the_lowest_empty_state_percent": {"Se 4p": 24, "O 2p": 17, "the rest": 60}}, "ground_state": {"method": "r²SCAN", "program": "our DFT code", "energy_above_hull_meV_per_atom": 0, "magnetic_order": "none"}, "notes_on_the_results": {"notes": ["The rest of the states lies in shells that aren't named, such as most elements' outer s, or in no orbital, as between the atoms. At the conduction-band bottom it is so large that the named shells are a poor description. Most metals' empty p shells aren't projected on, so their neighbours' counts and shares take in part of that weight."]}, "run_times": {"this_property": ["Our DFT code, r²SCAN single point with density of states (40 atoms, 36 k-points, 392-point k-mesh for the density of states): 3.5 min on 16 vCPUs (AMD EPYC)."]}}